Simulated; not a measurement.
{"formula": "Sr4Zr4O11", "space_group": "P1", "property": "relaxed structure and formation energy", "method": {"name": "r²SCAN", "program": "dft", "known_error": "On oxides and halides in our tests, it missed measured formation enthalpies by 0.07 eV per atom and volumes by 1% on average. Its competing phases and elements may have used one too. Put on one zero, their energies agreed within 0.13 meV per atom in nine of ten, but about one magnetic run in fifty ended in another state."}, "notes": ["The hull is built from a list of measured and predicted phases of these elements, in the same method. Most of those were relaxed by a learned potential and then loosely by DFT, which in a few left the potential's cell as it was.", "In our tests the cohesive energies of 22 transition metals missed by 0.4 eV per atom on average, and a compound carries its elements' errors in proportion.", "A label such as Sr1 counts that element's sites, in the structure's order.", "The formation energy is relative to fcc Sr (ferromagnetic in r²SCAN, unlike the real metal; the moments lower that metal by about 8 meV per Sr atom), ω-Zr (lower in r²SCAN than its usual form) and O₂ molecules.", "Our list of phases has no other structure of this formula, so none was compared."], "caution": "Some of these results are doubtful; see the notes after them.", "structure": {"cell": {"a": 5.814, "b": 5.828, "c": 8.22, "alpha": 89.85, "beta": 89.99, "gamma": 90.02}, "sites": [["Sr", "1a", 0, 0, 0], ["Sr", "1a", 0.0069, 0.0442, 0.499], ["Sr", "1a", 0.5013, 0.5521, 0.4999], ["Sr", "1a", 0.5124, 0.4985, 0.0065], ["Zr", "1a", 0.0032, 0.5232, 0.7533], ["Zr", "1a", 0.0079, 0.5227, 0.2521], ["Zr", "1a", 0.5043, 0.0225, 0.7543], ["Zr", "1a", 0.5052, 0.0242, 0.253], ["O", "1a", 0.0782, 0.5422, 0.0039], ["O", "1a", 0.2235, 0.8064, 0.2934], ["O", "1a", 0.2296, 0.7948, 0.7117], ["O", "1a", 0.2938, 0.31, 0.289], ["O", "1a", 0.4327, 0.0345, 0.0045], ["O", "1a", 0.5735, 0.014, 0.5061], ["O", "1a", 0.7272, 0.7453, 0.7972], ["O", "1a", 0.7224, 0.7385, 0.2227], ["O", "1a", 0.7749, 0.2488, 0.7937], ["O", "1a", 0.7926, 0.2374, 0.2154], ["O", "1a", 0.9391, 0.5, 0.5057]], "relaxed_in": "r²SCAN", "before_relaxation": {"source": "a calculated one from the Open Quantum Materials Database", "space_group": "P1", "cell": {"a": 5.808, "b": 5.844, "c": 8.239, "alpha": 89.84, "beta": 89.99, "gamma": 89.71}, "sites": [["Sr", "1a", 0, 0, 0], ["Sr", "1a", 0.0075, 0.0549, 0.5001], ["Sr", "1a", 0.4981, 0.56, 0.5025], ["Sr", "1a", 0.5119, 0.4952, 0.0072], ["Zr", "1a", 0.0026, 0.5275, 0.7534], ["Zr", "1a", 0.0063, 0.527, 0.252], ["Zr", "1a", 0.5037, 0.0269, 0.7544], ["Zr", "1a", 0.5043, 0.0279, 0.2529], ["O", "1a", 0.0827, 0.546, 0.0031], ["O", "1a", 0.2179, 0.8148, 0.2936], ["O", "1a", 0.2208, 0.8044, 0.7105], ["O", "1a", 0.2962, 0.3176, 0.2939], ["O", "1a", 0.4272, 0.0477, 0.0039], ["O", "1a", 0.5761, 0.0121, 0.5057], ["O", "1a", 0.7136, 0.7368, 0.799], ["O", "1a", 0.7175, 0.7396, 0.2168], ["O", "1a", 0.7821, 0.2429, 0.7925], ["O", "1a", 0.795, 0.2384, 0.2132], ["O", "1a", 0.934, 0.5032, 0.5051]]}}, "values": {"formation_energy_eV_per_atom": -3.409, "energy_above_hull_meV_per_atom": 58, "cohesive_energy_eV_per_atom": 6.63, "band_gap_eV": 0.59, "gap_is_direct": false, "least_direct_gap_eV": 0.7, "density_g_per_cm3": 5.31, "volume_Å3_per_atom": 14.66, "magnetic_order": "none", "dimensions_of_bonding": 3, "is_polar": true, "nearest_neighbours_Å": {"Zr–O": 2.07, "Sr–O": 2.52}, "neighbours": {"Sr1": "9 O at 2.52 to 3.19 Å [1 more O at 3.30 Å]", "Sr2": "8 O at 2.52 to 3.20 Å [2 more O at 3.30 to 3.33 Å]", "Sr3": "11 O at 2.54 to 3.42 Å", "Sr4": "8 O at 2.54 to 3.16 Å [2 more O at 3.30 to 3.40 Å]", "Zr1 and Zr3": "5 O at 2.07 to 2.11 Å [ZrO₅ square pyramid]", "Zr2 and Zr4": "6 O at 2.08 to 2.13 Å [ZrO₆ octahedron]", "O1, O5 and O6": "2 Zr at 2.08 to 2.12 Å (156 to 158° apart) and 3 Sr (2 at 2.52 to 2.74 and 1 at 3.16 to 3.19 Å)", "O2, O3, O7, O8 and O10": "2 Zr at 2.09 to 2.11 Å (156 to 159° apart) and 3 Sr at 2.52 to 3.00 Å", "O4": "2 Zr at 2.09 and 2.10 Å (156° apart) and 3 Sr (1 at 2.54, 1 at 2.85 and 1 at 2.86 Å)", "O9": "2 Zr at 2.08 and 2.10 Å (159° apart) and 4 Sr (3 at 2.58 to 3.02 and 1 at 3.39 Å)", "O11": "2 Zr at 2.07 and 2.13 Å (158° apart) and 4 Sr (2 at 2.56 to 2.69 and 2 at 3.20 to 3.28 Å)"}, "shortest_distances_of_other_pairs_Å": {"Sr–Zr": 3.41}, "lowest_mixture_of_other_formulas": [{"formula": "SrZrO3", "space_group": "Pnma", "share_of_atoms": 0.954, "formation_energy_eV_per_atom": -3.592, "structure_is_from": "the Materials Project"}, {"formula": "Zr3O", "space_group": "R-3c", "share_of_atoms": 0.026, "formation_energy_eV_per_atom": -1.52, "structure_is_from": "the Materials Project"}, {"formula": "Sr", "share_of_atoms": 0.02}], "energy_above_that_mixture_meV_per_atom": 58}, "notes_on_the_results": {"notes": ["DFT reaches this structure both by itself and after a learned potential has taken the relaxation's first steps. No distortion of lower symmetry was looked for, except any that an order of spins or orbitals brings, so the crystal may be unstable against one.", "With a gap as narrow as this crystal's, r²SCAN can put the wrong valley lowest, as it does in Ge.", "Through its 8 to 11 O, each Sr shares faces with 0 to 3 Sr and 1 to 6 Zr, edges with 3 to 6 Sr and 2 to 6 Zr, and corners with 5 to 10 Sr and 0 to 1 Zr. Through its 5 to 6 O, each Zr shares faces with 1 to 4 Sr, edges with 4 to 6 Sr, and corners with 0 to 1 Sr and 5 to 6 Zr (Zr–O–Zr 156 to 159°).", "No moments survive from a start with parallel spins.", "The band gap is indirect, from a point near k = (−0.33, 0.25, 0.02) to a point near k = (−0.09, 0.08, 0.01). The least direct gap lies at a point near k = (0.29, −0.26, 0.01). Here k is in the reciprocal axes of the conventional cell.", "At its size, the gap in r²SCAN is typically 20 to 40% too narrow, by our tests, and can be under half the real one."]}, "run_times": {"relaxation_and_ground_state": ["The learned potential PET-MAD, first guess at the structure, which DFT may not use (19 atoms): 17 s on 4 vCPUs (AMD EPYC).", "r²SCAN single point, 5 runs (19 atoms): from 14 s to 42 s (both of those: 36 k-points, spin-polarised) on 16 vCPUs (AMD EPYC), summing to 2.1 min.", "r²SCAN relaxation, 2 runs (19 atoms): 15 s (36 k-points, 7 steps) and 32 s (64 k-points, 10 steps) on 16 vCPUs (AMD EPYC).", "r²SCAN single point with band energies, 3 runs (19 atoms, 90 k-points): from 14 s (bands at 30 k-points) to 37 s (bands at 243 k-points) on 16 vCPUs (AMD EPYC), summing to 70 s.", "Together these used 66 vCPU-minutes."]}}